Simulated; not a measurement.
{"formula": "YInF6", "space_group": "Fm-3m", "property": "point defect", "of": {"defect": "interstitial In"}, "method": {"name": "r²SCAN supercell at one k-point, searched from several starting structures in PBEsol, corrected for its size, and set against HSE06's band edges", "program": "VASP 6.6.1, with our DFT code for the band edges and the permittivity, and pydefect 0.10.1 for the correction"}, "notes": ["Charges from +3 to −1 were calculated, in a supercell of 48 atoms whose images lie 10.4 Å apart. There, at one mean-value k-point, away from Γ, VASP relaxed eight defect structures with PBEsol, and then, with r²SCAN, the best at each charge that the defect held. A relaxation stops, often at its first step in the second functional, once it is predicted to gain under 4 meV more in the first or 8 meV in the second, and that gain is counted. One that runs out of steps may have up to 50 meV left. The size correction (after Kumagai and Oba) uses a static permittivity of 5.5.", "Each charge's spin was chosen at a k-point that splits degenerate levels, and in PBEsol unless another came close there, so a higher one may be the true one. Only its likeliest places were calculated, so a lower one may have been missed. Only the nearest neighbours are listed, so longer bonds may be left out.", "The remaining notes are on the crystal's structure and ground state.", "The gap of a halide in r²SCAN is typically 25 to 35% too narrow, by our tests."], "caution": "Some of these results are doubtful; see the notes after them.", "structure": {"cell": {"a": 8.488}, "sites": [["Y", "4a", 0, 0, 0], ["In", "4b", 0.5, 0.5, 0.5], ["F", "24e", 0.2558, 0, 0]], "relaxed_in": "r²SCAN", "starting_structure": "a calculated one from the Alexandria database"}, "values": {"stable_charges": null, "transition_levels": null, "formation_energy_with_fermi_level_at_valence_band_top_eV": null, "formation_energy_with_fermi_level_in_mid_gap_eV": null}, "ground_state": {"method": "r²SCAN", "program": "our DFT code", "energy_above_hull_meV_per_atom": 53, "magnetic_order": "none"}, "notes_on_the_results": {"notes": ["The band edges are HSE06's, by our DFT code, 8.3 eV apart. Aligned by the mean electrostatic potential, HSE06's valence-band top lies 1.10 eV below r²SCAN's, and its conduction-band bottom 0.31 eV above r²SCAN's, whose gap is 6.89 eV with the supercell's settings. Unless it is said below, a deep level stays put while those edges move, so its depth changes by that edge's shift.", "The defect's levels aren't settled, since at a charge of 0 and −1 the whole cell rearranged. Started from the same rearrangement, the perfect supercell gains nothing that matters in PBEsol, so the rearrangement is the defect's own, and reaches too far for this cell.", "The study goes on without counting those runs of the defect, so none of the numbers below is settled. That leaves no calculated state at a charge of 0 and −1, though one there may be stable. It may lie far lower, so any formation energy below may be far too high, and any charge beyond those that were calculated is a guess. As the Fermi level rises through the gap, the defect's charge goes from +3 to +1, then 0. (+3/+1) lies 3.55 eV above the valence-band top and 4.74 eV below the conduction-band bottom. It takes more than one electron at once (negative U), and there the charge +2 lies 0.17 eV higher. (+1/0) isn't settled: at a charge of 0, a state that holds its electron may be missing. It isn't known whether the defect can turn negative.", "At a charge of +3, it has 7 F at 2.16 to 2.46 Å, and 2 F atoms have moved 0.9 to 1.2 Å towards it. At a charge of +1, it has 12 F at 2.88 to 2.94 Å.", "Formation energy, not settled: −1.21 eV with the Fermi level in mid-gap (−12.46 eV at the valence-band top and 2.68 eV or less at the conduction-band bottom), under the conditions of growth that favour the defect most, with a chemical potential, counted from the element at 0 K, of −0.05 eV for In, in equilibrium with solid InF₃ from the Materials Project and solid InF₂ from Alexandria. Under the conditions that favour it least, it costs 7.90 eV more. Where the energy is below zero, the defect would form until it had moved the Fermi level. These energies put the crystal 53 meV per atom above its competing phases of other formulas, so it is taken as level with them, which narrows the chemical potentials' range or fixes them.", "At a charge of +3 the defect can capture an electron from the conduction-band bottom, which frees 4.57 eV. Its luminescence isn't settled, since its levels aren't, so these numbers are only for information. The atoms then move, by 5.1 amu^½ Å in mass-weighted distance, and give 2.08 eV to phonons, so the emission peaks at 2.48 eV. Of that relaxation, 0.55 eV is the correction for the cell's size, mostly for the ions' polarisation beyond it. The motion and its forces are only those within the cell. By the forces that set off that motion, the phonons' mean energy is 32 meV, and so the Huang–Rhys factor is 65. That makes the band 0.61 eV wide at half its height in the cold, and 0.82 eV at 300 K. The two states' parabolas cross 0.74 eV up, which is the classical barrier to capture without light. Any error in HSE06's gap passes into these energies. This capture is at the level (+3/+2), 3.72 eV above the valence-band top and 4.57 eV below the conduction-band bottom. That isn't among the levels above, since the state at a charge of +2 misses being stable by 0.17 eV where it comes nearest. In that state, with one unpaired electron and 66% of the atoms' spin on one In, it has 8 F at 2.38 to 2.89 Å.", "At a charge of 0 and −1 at least one starting structure didn't settle, or rearranged the whole cell, and is left out.", "These further numbers aren't settled. States at a charge of 0 and −1 aren't counted, since the whole cell rearranged. If they are counted, then by r²SCAN's own states, at +3, +2, +1, 0 and −1, (+1/−1) lies 1.34 eV below the conduction-band bottom, the metastable (+1/0) lies 0.77 eV below the conduction-band bottom and the uncounted state at a charge of 0 misses being stable by 0.57 eV."], "on_the_method": {"known_error": "This sort of defect wasn't checked systematically, but donors' levels deeper than 0.1 eV were 0.4 eV from measured ones on average, and anion vacancies' 0.6 eV; formation energies were 0.5 eV off for Schottky and Frenkel pairs, nearly all in halides, and a like calculation of neutral oxygen vacancies was 0.8 eV off."}}, "run_times": {"this_property": ["Our DFT code, r²SCAN single point (8 atoms, 4×4×4 k-mesh): 7 s on 4 vCPUs (Intel Xeon).", "Our DFT code, HSE06 single point (8 atoms, 3×3×3 k-mesh): 4 s on 16 vCPUs (AMD EPYC).", "Our DFT code, r²SCAN single point with band energies (8 atoms, 5×5×5 k-mesh, bands at 4 k-points): 8 s on 4 vCPUs (Intel Xeon).", "Our DFT code, r²SCAN DFPT Γ-point phonons, permittivity and Born charges with their ground state (8 atoms, 4×4×4 k-mesh, further k-points of its own for the field's response): 26 s on 4 vCPUs (AMD EPYC).", "pydefect, finite-size charge corrections, 13 runs: 2 to 4 s each on 4 vCPUs (Intel Xeon), summing to 31 s.", "Its runs, timed or not, include those on the perfect crystal, and any on an element, but not those behind its hull of competing phases."]}}